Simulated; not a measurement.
{"formula": "Cu3Au2Zn4", "space_group": "C2/m", "property": "Bader charges", "method": {"name": "r²SCAN, with Bader's analysis of the density", "program": "our DFT code", "known_error": "In our tests on over 100 crystals, our DFT code's and VASP's mean charges of an element differed by 0.01 e in the median, and by about 0.3 e at most, in perchlorates, where our DFT code's match a calculation with all the electrons."}, "notes": ["Sites are numbered by element in the order of the structure's list, and are given only where an element's atoms differ by 0.05 e or more.", "A Bader charge is not an oxidation state: in a salt it's usually smaller, and in an alloy it also counts how the atoms share the space.", "Our own script averages the atoms' charges, and gives any maximum of the density on a bond between two like atoms of a non-metal or metalloid to those atoms.", "Electrons between the atoms, as in an electride, count as an atom's unless the density has a maximum there.", "The values leave out spin–orbit coupling."], "values": {"mean_charges_e": {"Cu": 0.06, "Au": -0.81, "Zn": 0.37}, "charges_of_unlike_sites_e": {"Zn1": 0.33, "Zn2": 0.4}, "mean_basin_volumes_Å3": {"Cu": 12.3, "Au": 19.7, "Zn": 12.0}}, "structure": {"cell": {"a": 8.377, "b": 3.814, "c": 8.126, "beta": 106.97}, "sites": [["Cu", "2a", 0, 0, 0], ["Cu", "4i", 0.3393, 0, 0.4461], ["Au", "4i", 0.3297, 0, 0.7776], ["Zn", "4i", 0.0093, 0, 0.3446], ["Zn", "4i", 0.3369, 0, 0.1128]], "relaxed_in": "r²SCAN", "starting_structure": "a calculated one from the Alexandria database"}, "ground_state": {"method": "r²SCAN", "program": "our DFT code", "energy_above_hull_meV_per_atom": 11, "magnetic_order": "none"}, "run_times": {"this_property": ["Our DFT code, r²SCAN single point with Bader charges (9 atoms, 768 k-points): 24 s on 16 vCPUs (AMD EPYC)."]}}